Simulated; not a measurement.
{"formula": "Zn2TeSe", "space_group": "P-4m2", "property": "thermal expansion", "method": {"name": "the quasi-harmonic approximation to first order (Grüneisen's relation), by finite displacements in r²SCAN+rVV10", "program": "The DFT code for the forces and stresses, with our own scripts for the phonons and their sums", "known_error": "In our test of r²SCAN on 31 insulators without moments, mostly simple and all bonded in three dimensions, the mean coefficient near 300 K was typically 9% from the measured one, and nine in ten were within 20%, while the seven whose axes were compared, all uniaxial, were typically 1 × 10⁻⁶/K off along an axis and 4 at worst, which a crystal that expands more may exceed."}, "notes": ["The phonons are frozen waves at 8 special wavevectors, in supercells of up to 24 atoms, with the crystal pulled and pushed by up to 0.8%.", "The modes and the stiffness are kept as at 0 K, so above 300 K a real crystal's coefficient usually rises further than these do.", "The full quasi-harmonic approximation, which lets the crystal soften as it swells and here, as a simplification, takes each frequency as a straight line in the strain, tends to overshoot in insulators.", "The listed modes are at the volume of 0 K, and their Grüneisen parameters are for pressure from all sides. A single mode's is less sure than a group's, above all at a low frequency.", "Left out are defects, melting and other changes of phase, and any anharmonicity beyond the modes' shift with strain.", "A mean coefficient is over the directions, and at one temperature unless a range is named. The bulk moduli are Reuss's bound. Those at 0 and 300 K are the static lattice's at those temperatures' volumes, so they have only the softening that comes from swelling. The modes are grouped by frequency, and their Grüneisen parameters are weighted by heat capacity. Those, the thermal pressures and any compliances are at the volume of 0 K with zero-point motion, and the mean coefficient is the thermal pressure over three times the modulus there.", "Wavevectors q are in the reciprocal axes of the conventional cell.", "The values leave out spin–orbit coupling.", "The remaining notes are on the crystal's structure and ground state.", "The gap in r²SCAN+rVV10 is typically 20 to 30% too narrow, by our tests.", "With spin–orbit coupling a gap in r²SCAN+rVV10 is usually too narrow, so it needn't be nearer the real one than the gap without."], "caution": "The crystal's structure or ground state is in some doubt; see the notes after the results.", "values": {"mean_linear_expansion_at_300_K_1e-6_per_K": 8.1, "expansion_by_axis_at_300_K_1e-6_per_K": {"a": 8.5, "b": 8.5, "c": 7.2}, "thermal_pressure_by_axis_at_300_K_MPa_per_K": {"a": 1.4, "b": 1.4, "c": 1.4}, "compliances_at_0_K_per_TPa": {"S11 + S12": 13.6, "S13": -7.97, "S33": 21.9}, "mean_linear_expansion_by_temperature_1e-6_per_K": {"100 K": 4.5, "200 K": 7.3, "300 K": 8.1, "400 K": 8.3, "500 K": 8.4, "700 K": 8.6, "1000 K": 8.6, "1300 K": 8.6}, "mean_linear_expansion_from_300_to_1000_K_1e-6_per_K": 8.5, "fully_quasi_harmonic_expansion_at_300_K_1e-6_per_K": 8.4, "mean_gruneisen_parameter_at_300_K": 0.9, "mean_frequency_by_third_of_the_modes_cm-1": {"lowest": 62, "middle": 159, "highest": 200}, "gruneisen_parameter_by_third_of_the_modes": {"lowest": -0.4, "middle": 1.4, "highest": 1.8}, "part_of_mean_expansion_by_third_of_the_modes_1e-6_per_K": {"lowest": -1.3, "middle": 4.1, "highest": 5.2}, "thermal_pressure_at_300_K_MPa_per_K": 1.4, "zero_point_swelling_percent_of_volume": 0.38, "volume_at_300_K_Å3_per_atom": 25.41, "density_at_300_K_g_per_cm3": 5.51, "static_bulk_modulus_GPa": 59, "bulk_modulus_at_0_K_GPa": 58, "bulk_modulus_at_300_K_GPa": 57, "heat_capacity_at_constant_pressure_at_300_K_J_per_K_mol_atoms": 24.0, "specific_heat_at_300_K_J_per_g_K": 0.285, "calculated_wavevectors": [{"at": "q = (1/6, 0, 0)", "percent_of_zone": 7.4, "modes_as_cm-1_and_gruneisen_parameter": [[23, -0.4], [33, 0.2], [54, 1.2], [62, -1.2], [76, -0.3], [161, 1.4], [182, 1.21], [189, 1.66], [190, 1.82], [194, 2.26], [200, 1.8], [225, 1.29]]}, {"at": "q = (1/6, 0, 1/3)", "percent_of_zone": 14.8, "modes_as_cm-1_and_gruneisen_parameter": [[41, -0.6], [43, -0.1], [59, -0.8], [70, -0.2], [91, 1.1], [133, 1.2], [187, 1.84], [188, 1.76], [193, 1.96], [194, 2.11], [204, 1.36], [220, 1.24]]}, {"at": "X", "percent_of_zone": 3.7, "modes_as_cm-1_and_gruneisen_parameter": [[51, -0.9], [59, -0.5], [77, 0.0], [79, 0.3], [125, 1.2], [133, 1.0], [186, 1.71], [187, 1.79], [187, 1.7], [192, 2.29], [207, 1.61], [210, 1.51]]}, {"at": "q = (1/2, 0, 1/3)", "percent_of_zone": 7.4, "modes_as_cm-1_and_gruneisen_parameter": [[46, -1.4], [52, -1.1], [55, -0.8], [57, -0.6], [142, 0.8], [154, 0.8], [188, 1.84], [189, 1.68], [191, 1.7], [193, 2.28], [200, 1.77], [200, 1.65]]}, {"at": "q = (1/3, 1/6, 0)", "percent_of_zone": 14.8, "modes_as_cm-1_and_gruneisen_parameter": [[54, -0.3], [59, -0.2], [71, -0.2], [83, 0.0], [108, 1.2], [150, 1.2], [176, 1.41], [188, 1.84], [190, 1.91], [192, 2.14], [206, 1.88], [217, 1.29]]}, {"at": "q = (1/3, 1/6, 1/3)", "percent_of_zone": 29.6, "modes_as_cm-1_and_gruneisen_parameter": [[51, -0.7], [59, -0.7], [64, -0.1], [78, 0.1], [123, 1.0], [144, 1.1], [184, 1.59], [187, 1.97], [190, 1.8], [193, 1.9], [204, 1.86], [209, 1.49]]}, {"at": "q = (1/2, 1/3, 0)", "percent_of_zone": 7.4, "modes_as_cm-1_and_gruneisen_parameter": [[64, -1.0], [64, -0.6], [67, -0.8], [67, -0.8], [152, 1.3], [155, 1.3], [187, 1.59], [188, 1.9], [191, 1.95], [194, 2.02], [201, 1.3], [202, 1.93]]}, {"at": "q = (1/2, 1/3, 1/3)", "percent_of_zone": 14.8, "modes_as_cm-1_and_gruneisen_parameter": [[64, -0.8], [65, -0.6], [79, -0.1], [83, 0.1], [146, 1.3], [152, 1.2], [180, 1.55], [184, 1.48], [188, 1.83], [196, 2.03], [201, 1.85], [204, 1.98]]}]}, "structure": {"cell": {"a": 4.152, "c": 5.847}, "sites": [["Zn", "2g", 0, 0.5, 0.2686], ["Te", "1a", 0, 0, 0], ["Se", "1c", 0.5, 0.5, 0.5]], "relaxed_in": "r²SCAN+rVV10", "starting_structure": "an ordered model of a disordered alloy, made by putting other elements into a structure from the Materials Project or the Crystallography Open Database and relaxing it with the learned potential PET-OMat"}, "ground_state": {"method": "r²SCAN+rVV10", "program": "dft", "energy_above_hull_meV_per_atom": 25, "magnetic_order": "none"}, "notes_on_the_results": {"notes": ["As a check, a set that samples the zone more coarsely (6 special wavevectors, in supercells of up to 16 atoms) gives a mean coefficient of 7.9 × 10⁻⁶/K and a mean Grüneisen parameter of 0.88. Along an axis the two sets' coefficients differ by up to 0.3 × 10⁻⁶/K. Both sets were chosen by the learned potentials PET-OMAD and PET-MAD, which give 8.6 and 10.4 × 10⁻⁶/K for the mean coefficient, on structures that the potentials relaxed and DFT didn't.", "In the coarser set of wavevectors, the Grüneisen parameters of the groups of modes differ by up to 0.05, and their mean frequencies by up to 1%.", "Modes with a negative Grüneisen parameter cancel 14% of what the rest adds to the mean coefficient. In the coarser set that share is 16%.", "In DFT the crystal has no imaginary mode at the wavevectors that were calculated for these numbers, near the volume that zero-point motion gives it. It is stable throughout the zone in the learned potentials PET-OMAD, PET-MAD and PET-OMat, on structures that the potentials relaxed and DFT didn't.", "A separate calculation of its harmonic spectrum, by frozen waves, found no imaginary mode at its own wavevectors.", "The remaining notes are on the crystal's structure and ground state.", "Another structure of this formula, one from Alexandria in space group I-42d, lies 11 meV per atom below the crystal."]}, "run_times": {"this_property": ["The learned potential PET-OMAD, relaxation, and quasi-harmonic phonons in supercells (4-atom unit cell): 56 s on 4 vCPUs (AMD EPYC).", "The learned potential PET-MAD, relaxation, and quasi-harmonic phonons in supercells (4-atom unit cell): 78 s on 4 vCPUs (AMD EPYC).", "The learned potential PET-OMat, relaxation, and quasi-harmonic phonons in supercells (4-atom unit cell): 55 s on 4 vCPUs (AMD EPYC).", "r²SCAN+rVV10 single point, 28 runs: from 10 s (4 atoms, 216 k-points) to 53 s (8 atoms, 108 k-points) on 4 vCPUs (AMD EPYC), summing to 12 min.", "r²SCAN+rVV10 single point, 284 runs: from 14 s (16 atoms, 60 k-points) to 59 s (24 atoms, 48 k-points) on 16 vCPUs (AMD EPYC), summing to 2.3 h.", "Together these used 38 vCPU-hours."]}}